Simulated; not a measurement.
{"formula": "Nd3UO6Cl3", "space_group": "P6_3/m", "property": "effective masses", "method": {"name": "r²SCAN without spin–orbit coupling or phonons, as the bare bands' conductivity masses, averaged over each edge's carriers at 300 K", "program": "Our DFT code and BoltzTraP2 26.3.1"}, "notes": ["A carrier's mass is the harmonic mean over directions.", "The distance to the next band is the least at one k-point, among the states within 0.1 eV of the edge.", "A density-of-states mass gives the effective density of states at 300 K, and can lie under the conductivity mass where a band isn't parabolic.", "Real 4f levels, which are left out, can lie within the gap, and then take the place of a band edge.", "In reality an actinide's 5f bands are much changed by spin–orbit coupling and by correlation, which are left out, so the figures for any edge that is made of them are only a rough guide.", "The remaining notes are on the crystal's structure and ground state.", "Nd is calculated as trivalent, with its 4f electrons held in the core, so their moment and levels are left out. Its PAW file is pslibrary's, regenerated with an added f projector that was set by agreement with VASP.", "Where empty 5f levels set the gap, that in r²SCAN can be far narrower than a hybrid functional's, and we haven't tested it against measurement.", "With spin–orbit coupling a gap in r²SCAN is usually too narrow, so it needn't be nearer the real one than the gap without.", "The ground state's values with spin–orbit coupling are our DFT code's without it, plus the changes that VASP finds in r²SCAN, since our DFT code can't add it with our PAW files that hold 4f electrons in the core."], "caution": "Some of these results are doubtful; see the notes after them.", "values": {"electron_mass_mₑ": 5.8, "electron_masses_by_direction_mₑ": {"in the ab plane": 5.6, "along c": 6.2}, "electron_density_of_states_mass_mₑ": 4.5, "effective_density_of_conduction_states_at_300_K_per_cm3": 2.4e+20, "conduction_bottom_at": "Γ", "distance_to_the_next_conduction_band_eV": 0.0, "hole_mass_mₑ": 1.3, "hole_masses_by_direction_mₑ": {"in the ab plane": 1.4, "along c": 1.2}, "hole_density_of_states_mass_mₑ": 1.2, "effective_density_of_valence_states_at_300_K_per_cm3": 3.5e+19, "valence_top_at": "Γ", "distance_to_the_next_valence_band_eV": 0.3}, "structure": {"cell": {"a": 9.412, "c": 5.552}, "sites": [["Nd", "6h", 0.4047, 0.0905, 0.25], ["U", "2c", "1/3", "2/3", 0.25], ["O", "12i", 0.151, 0.5164, 0.006], ["Cl", "6h", 0.0587, 0.8104, 0.25]], "relaxed_in": "r²SCAN", "starting_structure": "a calculated one from the Materials Project"}, "ground_state": {"method": "r²SCAN", "program": "our DFT code", "energy_above_hull_meV_per_atom": 0, "magnetic_order_without_4f_moments": "none"}, "notes_on_the_results": {"notes": ["The remaining notes are on the crystal's structure and ground state.", "The ground state's band edges weren't searched for again with spin–orbit coupling, so its gap with that may be too wide."], "on_the_method": {"known_error": "We have no test on bands as narrow as its electrons', whose masses depend strongly on the functional, and whose real carriers often hop as small polarons."}}, "run_times": {"this_property": ["Our DFT code, r²SCAN single point with band energies, 4 runs (26 atoms, 36 k-points): from 12 s (bands at 25 k-points) to 63 s (bands at 320 k-points) on 16 vCPUs (AMD EPYC), summing to 2.6 min.", "Our DFT code, r²SCAN single point with band energies (26 atoms, 36 k-points, bands at 3 k-points): 23 s on 4 vCPUs (AMD EPYC).", "BoltzTraP2, band interpolation and Boltzmann transport (26 atoms, 6 bands, 104 irreducible k-points): 3 s on 4 vCPUs (AMD EPYC).", "Together these used 43 vCPU-minutes."]}}